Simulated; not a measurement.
{"formula": "NbNi2B4", "space_group": "Immm", "property": "orbital make-up of the electronic states", "method": {"name": "r²SCAN, with Löwdin's projections of the states", "program": "our DFT code", "known_error": "In our tests on 61 crystals, our DFT code and VASP agreed within 0.05 eV on a centre and 1 point on a share nine times in ten, but another choice of orbitals often changes a share by 10 to 60% of itself, and typically moves a centre by 0.1 eV, or by 0.3 for an early metal's d and 0.7 for a metal's p."}, "notes": ["Our DFT code projects the states on free atoms' orbitals, made orthogonal by Löwdin's method, and our own script averages over energy, so counts and shares are approximate.", "A shell's centre is the mean energy of the middle 80% of its filled states, over all its element's atoms, and its marks are the means around their 10% and 90% points. Its count includes its share of the bonds, so a formally empty shell has one too.", "Energies are from the Fermi level, and states are counted down to −12 eV, or −17 for Nb 4d and B 2p. A shell may have gaps between its marks, so its centre is a mean and needn't be a level. Weight in a distant band can pull a mark far out, and the centre too.", "Densities of states are of both spins, and are converged to about 5%, except beside narrow peaks and in dips. Those at the Fermi level are averaged over about 0.1 eV, so beside a steep edge they take in its tail.", "The rest of the states lies in shells that aren't named, such as most elements' outer s, or in no orbital, as between the atoms. Most metals' empty p shells aren't projected on, so their neighbours' counts and shares take in part of that weight."], "values": {"filled_shells": {"Nb 4d": {"electrons_per_atom": 4.1, "centre_eV": -4.6, "lower_mark_eV": -10.2, "upper_mark_eV": -1.1}, "Ni 3d": {"electrons_per_atom": 8.7, "centre_eV": -2.81, "lower_mark_eV": -5.0, "upper_mark_eV": -1.2}, "B 2p": {"electrons_per_atom": 2.6, "centre_eV": -5.68, "lower_mark_eV": -10.2, "upper_mark_eV": -2.3}}, "states_at_the_fermi_level_per_eV_per_atom": 0.39, "mean_states_per_eV_per_atom_in_ranges_from_the_fermi_level": {"−1.5 to 0 eV": 0.32, "−0.3 to 0 eV": 0.4, "0 to 0.3 eV": 0.36, "0 to 1.5 eV": 0.33}, "shares_at_the_fermi_level_percent": {"Ni 3d": 55, "B 2p": 26, "Nb 4d": 13, "the rest": 6}, "states_at_the_fermi_level_per_eV_per_atom_of_its_element": {"Nb 4d": 0.36, "Ni 3d": 0.76, "B 2p": 0.18}}, "structure": {"cell": {"a": 3.035, "b": 3.183, "c": 12.468}, "sites": [["Nb", "2a", 0, 0, 0], ["Ni", "4j", 0.5, 0, 0.1884], ["B", "4i", 0, 0, 0.4256], ["B", "4j", 0.5, 0, 0.3535]], "relaxed_in": "r²SCAN", "starting_structure": "a calculated one from the Alexandria database"}, "ground_state": {"method": "r²SCAN", "program": "our DFT code", "energy_above_hull_meV_per_atom": 34, "magnetic_order": "none"}, "notes_on_the_results": {"notes": ["Within 1.5 eV of the Fermi level the density of states, per eV and atom and averaged over about 0.1 eV, is highest (0.77) at the lower end of that range. Within 1.5 eV of the Fermi level it is lowest (0.17) at +0.60 eV."]}, "run_times": {"this_property": ["Our DFT code, r²SCAN single point with density of states (7 atoms, 12×12×12 k-mesh, 22×22×22 k-mesh for the density of states): 22 s on 16 vCPUs (AMD EPYC)."]}}